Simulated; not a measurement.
{"formula": "MnBO3", "space_group": "P2_1/m", "property": "magnetic ground state among collinear orders", "method": {"name": "r²SCAN+U (U = 1.7 eV on Mn)", "program": "dft", "known_error": "On oxides and halides with a U in our tests, it told rightly whether a magnet has a net moment or is an antiferromagnet in 158 of 184, missed measured ordered moments by 0.3 μB on average, and gave an order to 10 of 11 that really have none. Its competing phases and elements may have used any of our builds. Put on one zero, their energies agreed within 0.13 meV per atom in nine of ten, but about one magnetic run in fifty ended in another state."}, "notes": ["The moments are spins alone, and a site's is that within a sphere whose radius is about 0.4 of its atom's shortest bond.", "A label such as O2 counts that element's sites, in the structure's order.", "In our tests on oxides, the gap in r²SCAN with a U missed measured ones by 0.5 eV on average, and was about as often too wide as too narrow.", "With a U, an order of the d orbitals can distort a crystal far more than it really does."], "caution": "Some of these results are doubtful; see the notes after them.", "values": {"magnetic_order": "antiferromagnetic", "kind_of_order_is_decided_in_this_method": true, "net_moment_μB_per_formula_unit": 0.0, "site_moments_μB": {"Mn": [3.33, -3.33], "O2": [0.04, -0.04]}, "list_of_orders_from_another_structure_or_filling": [{"order": "parallel spins", "energy_meV_per_magnetic_atom": 0}, {"order": "spins opposed in none of the Mn–Mn pairs at 3.14 Å, none at 3.64 Å and all at 4.43 Å", "energy_meV_per_magnetic_atom": 30}, {"order": "spins opposed in half of the Mn–Mn pairs at 3.14 Å, none at 3.64 Å and 1/4 at 4.43 Å", "energy_meV_per_magnetic_atom": 42}, {"order": "spins opposed in half of the Mn–Mn pairs at 3.14 Å, none at 3.64 Å and 3/4 at 4.43 Å", "energy_meV_per_magnetic_atom": 61}, {"order": "spins opposed in all of the Mn–Mn pairs at 3.14 Å, none at 3.64 Å and half at 4.43 Å", "energy_meV_per_magnetic_atom": 80}, {"order": "the ground state's order (spins opposed in all of the Mn–Mn pairs at 3.14 Å, all at 3.64 Å and half at 4.43 Å)", "energy_meV_per_magnetic_atom": 160}]}, "structure": {"cell": {"a": 3.174, "b": 7.182, "c": 4.346, "beta": 106.65}, "sites": [["Mn", "2a", 0, 0, 0], ["B", "2e", 0.2435, 0.25, 0.5592], ["O", "2e", 0.0955, 0.25, 0.2301], ["O", "4f", 0.3267, 0.0852, 0.7261]], "relaxed_in": "r²SCAN+U (U = 1.7 eV on Mn)", "starting_structure": "a calculated one from the Alexandria database"}, "ground_state": {"method": "r²SCAN+U", "program": "dft", "energy_above_hull_meV_per_atom": 59}, "notes_on_the_results": {"notes": ["By their coarse meshes of k-points, the list's energies can be several meV off.", "The runs in the list of orders had another structure, spin state or filling of the orbitals than the ground state, so their energies don't measure the coupling of its spins.", "The crystal's relaxation began in space group Cmcm with 10 atoms in the primitive cell, and didn't keep that symmetry.", "The crystal lies 59 meV per atom above another structure of this formula, one from the Materials Project in space group C2/c.", "Spins are opposed in all of the Mn–Mn pairs at 3.17 Å and in all at 3.59 Å.", "This is the lowest state found from 11 collinear starts. The list's distances and energies, per Mn, are from rougher runs with fewer k-points, on the structure to which parallel spins first relaxed. With the two compared states relaxed and with the full k-points, this state lies 12.8 meV per Mn below parallel spins. The list leaves out further states, from +77 up. In the list, the states at 0, +30, +42, +61 and +80 are metals.", "This order ends lower than in the list, after a relaxation that strains the crystal by up to 4.8% and shifts atoms by up to 0.12 Å.", "Parallel spins gain 130 meV per Mn by a distortion that changes the crystal's symmetry, to which an opposed order led, and the comparison allows for that.", "The electrons with a U may settle in several states, and this is the lowest that a search found in this cell. The orbitals with a U have less symmetry than the starting structure, and the atoms were free to follow."]}}